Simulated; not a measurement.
{"material": "perovskite SrTiO₃ with 4 Nd for Sr and 4 Al for Ti in 8 formula units, with its cations in a quasi-random order, stress-free", "wanted": "its permittivity, soft modes and gap, as a capacitor's dielectric", "series": ["perovskite SrTiO₃ with 4 M for Sr and 4 Al for Ti in 8 formula units, with its cations in a quasi-random order, stress-free: M changes", "perovskite SrTiO₃ with n times 1 Nd for Sr and 1 Al for Ti, with its cations in a quasi-random order, stress-free: the share changes", "perovskite ATiO₃ with 4 Nd for A and 4 Al for Ti in 8 formula units, with its cations in a quasi-random order, stress-free: A changes"], "method": "Plane-wave PAW DFT in VASP 6.6.1 (a patched build, r10), at 0 K and without spin, in a neutral periodic cell, Sr₄Nd₄Ti₄Al₄O₂₄. It has a cutoff of 600 eV, mostly the GW potentials, a correction for Pulay stress, and 8 k-points, moved a quarter of a step off Γ. The 4f shell of Nd is held in the core. Its cations' order is the one in that cell whose pair correlations are nearest to a random alloy's. The learned potential PET-MAD searched for distortions from 34 shaken starts, and PBEsol relaxed its lowest 3 minima and went on from the lowest. As the cell repeats, its added Nd and Al atoms form an endless network of sites under 4 Å apart. Each functional relaxed the atoms and the lattice itself, and went on downhill wherever a vibration at Γ was unstable, alone or with a strain, whose stiffness was taken from the learned potential. So only distortions with this cell's period were tried. Force constants are by central differences: along all 117 directions in PBEsol, and along the soft and polar ones (14 in r²SCAN+rVV10 and 14 in the LDA) in the others, with PBEsol's between the rest. Optical permittivities and Born charges are by perturbation theory, which VASP doesn't have for meta-GGAs. So each permittivity that is labelled r²SCAN+rVV10 has that functional's structure and forces, but PBEsol's optical part and Born charges on that structure. For fields of 1 MV/cm, the atoms are relaxed at fixed strain under the field's forces on their zero-field Born charges, with the symmetry that the field leaves. Gaps are on a finer mesh through Γ. A hybrid's is for the r²SCAN+rVV10 structure, as PBEsol's gap there plus the hybrid's change from it on a coarse mesh. The dielectric-dependent hybrid is PBE0 with its share of exact exchange set to 1 over PBEsol's mean optical permittivity there.", "definitions": "Permittivities are relative and at fixed strain, for one domain with classical ions at 0 K, and have no part from moving walls, hopping defects or carriers. a, b and c are the conventional axes of the ideal perovskite structure, as this cell deforms them. Where it shears them, values along a, b and c are along the three perpendicular directions that lie nearest to them. A mean is a third of the trace. A numerical range is for every force constant being 0.1 eV/Å² stiffer or softer, and a permittivity is given as over a value where a direction that carries a dipole is too flat to resolve. The permittivity between two fields is the change in electric displacement over the change in field, each applied to the relaxed cell. An axis's soft mode is the lowest transverse vibration that gives at least a tenth of the ions' permittivity along it, or else the one that gives most. Where several give about a tenth, a slight change in the forces can change which that is. A negative frequency is an imaginary one. A polar distortion is one that allows a polarisation which the ions on their ideal sites wouldn't, and may be only a dopant's off-centring. Shifts are from the nearest ideal sites, less the anions' mean shift. Their polarisation has no part from the electrons, and includes that of the atoms that move around a dopant or vacancy, which isn't ferroelectricity. Space groups hold within 0.012 Å, and coordinations are Hoppe's effective ones. A cell's framework is the bonds of the cations on Ti's sites, up to 1.3 times each one's mean length. The cell counts as its phase while it keeps most of the ideal framework's bonds, gains few others, and keeps roughly its shape, so it may be tilted, distorted, or rebuilt around a dopant.", "known_errors": ["Against measurements, where the first method is judged by marks that were set beforehand. In these checks alone, a cell with any polar distortion counts as having a 1/ε of 0, since none of the measured crystals is ferroelectric.", "1/ε of titanates and KTaO₃ at room temperature, in r²SCAN+rVV10, PBEsol and the LDA: 5 values are off by a mean 46%, 61% and 32%, or with signs −43%, −61% and −12% (mark 20%). That misses. Scored again afterwards, with each polar cell's own permittivity: 5 values are off by a mean 36%, 42% and 32%, or with signs −33%, −41% and −12%.", "1/ε of rutile, titanates and BaZrO₃ under 50 K, in r²SCAN+rVV10, PBEsol and the LDA: 6 values are off by a mean 32%, 49% and 31%, or with signs −27%, −49% and −2.7% (mark 20%). That misses.", "1/ε between undoped oxides or their axes, in r²SCAN+rVV10, PBEsol and the LDA: 20 changes are off by 23%, 24% and 26% of their mean size (mark 50%); the sign is right in 20, 20 and 20 of 20 (mark 80%). That passes. Scored again afterwards, with each polar cell's own permittivity: 20 changes are off by 24%, 26% and 26% of their mean size; the sign is right in 20, 19 and 20 of 20.", "1/ε with doping or alloying, in rutile, perovskites and MgO, where Al in rutile has only a sign, in r²SCAN+rVV10, PBEsol and the LDA: 7 changes are off by 132%, 122% and 136% of their mean size (mark 50%); the sign is right in 8, 5 and 7 of 10 (mark 80%). That misses. Scored again afterwards, with each polar cell's own permittivity: 7 changes are off by 62%, 72% and 63% of their mean size; the sign is right in 8, 6 and 7 of 10.", "Whether a crystal, alloy or strained film is ferroelectric when cold, in r²SCAN+rVV10, PBEsol and the LDA: it's right in 17, 15 and 17 of 19 (mark 80%). That passes.", "SrTiO₃'s permittivity between ±1 MV/cm at room temperature, from a fit that is probably extrapolated, and which of two directions in rutile a field lowers more, in r²SCAN+rVV10, PBEsol and the LDA: 1 value is off by 39%, 54% and 17%, or with signs 39%, 54% and 17% (mark 30%); the sign is right in 1, 1 and 1 of 1 (mark 100%). That misses.", "Undoped oxides' soft modes at room temperature, in r²SCAN+rVV10, PBEsol and the LDA: 11 values are off by a mean 17%, 27% and 15%, or with signs −14%, −27% and −9% (mark 15%). That misses.", "Undoped oxides' lattice constants at room temperature, in r²SCAN+rVV10, PBEsol and the LDA: 12 values are off by a mean 0.2%, 0.3% and 1.2%, or with signs −0.2%, −0.3% and −1.2% (mark 0.5%). That passes.", "Undoped oxides' optical permittivity, which for the first method is PBEsol's on its structure, in r²SCAN+rVV10, PBEsol and the LDA: 7 values are off by a mean 15%, 16% and 15%, or with signs 15%, 16% and 15% (mark 10%). That misses.", "Undoped oxides' gaps, mostly optical ones, in HSE06, the dielectric-dependent hybrid, r²SCAN+rVV10, PBEsol and the LDA: 18 values are off by a mean 8%, 6%, 29%, 42% and 40%, or with signs −2.6%, 3.0%, −29%, −42% and −40% (mark 10%); 11 changes are off by 38%, 20%, 38%, 48% and 43% of their mean size (mark 50%); the sign is right in 10, 11, 10, 9 and 10 of 11 (mark 80%). That passes.", "Undoped SrTiO₃ is slightly ferroelectric here in r²SCAN+rVV10 and PBEsol, but not in the LDA, so a change that undoes this can raise its permittivity. The real crystal isn't polar even when cold, because of its ions' quantum motion, which is left out here.", "A ferroelectric cell's permittivity is that of one frozen domain. So a dopant or strain that makes it more polar can lower it here, and yet raise it at room temperature, by bringing the Curie point nearer. No such permittivity has a check against measurements.", "A finer k-mesh moved a soft mode's force constant by up to 0.1 eV/Å² in rutile, anatase and SrTiO₃, which is about 3% of a permittivity of 100, and 30% of one of 1,000. Equivalent axes can differ by as much. Four cases were repeated whole on finer meshes, which moved their gaps by under 1%.", "In the first 63 repeats in Quantum ESPRESSO, with other potentials, PBEsol's 1/ε differed by a median 3%. Soft crystals differed more: KTaO₃'s permittivity was about 330 here and 2,500 there, and BaO's 109 and 75.", "A doped cell is one arrangement, and not an average over them. So the arrangement, and the cell's shape, can decide the sign of a change, and of a trend with the share.", "The learned potential slightly favours polar forms. Of the first 135 cells that were searched again from another seed, two ended lower, by 1 and 4 meV per formula unit. "], "static_permittivity_along_a_b_c": {"r²SCAN+rVV10": [41.1, 41.1, 41.6], "PBEsol": [45.5, 45.5, 45.7], "LDA": [39.2, 39.2, 38.8]}, "mean_static_permittivity": {"r²SCAN+rVV10": 41.3, "PBEsol": 45.5, "LDA": 39.0}, "principal_static_permittivities": {"r²SCAN+rVV10": [35.6, 38.8, 49.4], "PBEsol": [38.3, 42.5, 55.9], "LDA": [33.4, 36.6, 47.1]}, "optical_permittivity_along_a_b_c": {"PBEsol on the r²SCAN+rVV10 structure": [5.32, 5.32, 5.19], "PBEsol": [5.3, 5.3, 5.16], "LDA": [5.29, 5.29, 5.16]}, "along c (the most polarisable axis in PBEsol)": {"static_permittivity's_numerical_range": {"r²SCAN+rVV10": [40.6, 42.6], "PBEsol": [44.4, 47.1], "LDA": [37.9, 39.8]}, "permittivity_between_fields_of_±1_MV_per_cm": {"r²SCAN+rVV10": 41.2, "PBEsol": 44.8, "LDA": 38.4}, "polarisation_gained_in_each_field_uC_per_cm2": {"r²SCAN+rVV10": [3.57, 3.55], "PBEsol": [3.89, 3.87], "LDA": [3.31, 3.31]}, "energy_stored_in_each_field_J_per_cm3": {"r²SCAN+rVV10": [1.78, 1.75], "PBEsol": [1.92, 1.91], "LDA": [1.64, 1.65]}}, "soft_mode_along_a_b_c_per_cm": {"r²SCAN+rVV10": [152, 152, 181], "PBEsol": [142, 142, 156], "LDA": [151, 151, 182]}, "its_share_of_the_ions'_permittivity": {"r²SCAN+rVV10": [0.13, 0.13, 0.43], "PBEsol": [0.29, 0.29, 0.16], "LDA": [0.17, 0.17, 0.47]}, "the_cell's_lowest_and_highest_optical_vibration_per_cm": {"PBEsol": [45, 803]}, "gap_eV": {"r²SCAN+rVV10": 2.85, "PBEsol": 2.53, "LDA": 2.53, "HSE06": 4.03, "dielectric-dependent hybrid": 4.23}, "dielectric-dependent_hybrid's_share_of_exact_exchange": 0.19, "space_group": {"r²SCAN+rVV10": "Cc, whose arrangement is itself polar", "PBEsol": "Cc, whose arrangement is itself polar", "LDA": "Cc, whose arrangement is itself polar"}, "a_b_c_A": {"r²SCAN+rVV10": [3.829, 3.829, 3.806], "PBEsol": [3.826, 3.826, 3.802], "LDA": [3.795, 3.795, 3.767]}, "angles_deg": {"r²SCAN+rVV10": [90.0, 90.0, 90.3], "PBEsol": [90.0, 90.0, 90.4], "LDA": [90.0, 90.0, 90.4]}, "volume_per_formula_unit_A3": {"r²SCAN+rVV10": 55.8, "PBEsol": 55.67, "LDA": 54.25}, "mean_polar_shift_of_Ti_along_a_b_c_A": {"r²SCAN+rVV10": [-0.01, -0.01, 0.009], "PBEsol": [-0.009, -0.009, 0.009], "LDA": [-0.01, -0.01, 0.008]}, "polarisation_of_the_ions'_shifts_by_formal_charges_uC_per_cm2": {"r²SCAN+rVV10": 1.0, "PBEsol": 1.2, "LDA": 1.1}, "mean_angle_at_the_anions_that_join_octahedra_deg": {"r²SCAN+rVV10": 166.3, "PBEsol": 165.0, "LDA": 165.2}, "what_explains_them_in_r²SCAN+rVV10": {"by_element": {"Sr": {"mean_bond_A": 2.68, "shortest_bond_A": 2.512, "coordination": 10.7, "largest_shift_A": 0.1, "mean_PBEsol_born_charge_along_a_b_c_e": [2.66, 2.66, 2.63]}, "Nd": {"mean_bond_A": 2.587, "shortest_bond_A": 2.435, "coordination": 10.1, "largest_shift_A": 0.17, "mean_PBEsol_born_charge_along_a_b_c_e": [4.2, 4.2, 3.97]}, "Ti": {"mean_bond_A": 1.94, "shortest_bond_A": 1.91, "coordination": 6.0, "largest_shift_A": 0.03, "mean_PBEsol_born_charge_along_a_b_c_e": [6.16, 6.16, 5.92]}, "Al": {"mean_bond_A": 1.913, "shortest_bond_A": 1.897, "coordination": 6.0, "largest_shift_A": 0.01, "mean_PBEsol_born_charge_along_a_b_c_e": [3.39, 3.39, 3.39]}, "O": {"largest_shift_A": 0.43, "mean_PBEsol_born_charge_along_a_b_c_e": [-2.74, -2.74, -2.65]}}, "framework's_bonds": {"ideal": 48, "lost": 0, "new": 0}, "valence_edge": {"over_the_mean_potential_at_the_oxygen_cores_eV": 122.12, "elements'_shares": {"O": 0.96}}, "conduction_edge": {"over_the_mean_potential_at_the_oxygen_cores_eV": 124.97, "elements'_shares": {"Ti": 0.89, "O": 0.09}}}, "changes": {"from": "perovskite SrTiO₃, stress-free", "1000 over the mean static permittivity": {"r²SCAN+rVV10": 22.7, "PBEsol": 18.9, "LDA": 24.1, "methods_agree_on_the_sign": "yes"}, "the permittivity between fields of ±1 MV/cm along the most polarisable axis": {"r²SCAN+rVV10": -197.8, "PBEsol": -222.2, "LDA": -156.6, "methods_agree_on_the_sign": "yes"}, "the gap, in eV": {"r²SCAN+rVV10": 0.47, "PBEsol": 0.41, "LDA": 0.55, "HSE06": 0.54, "dielectric-dependent hybrid": 0.81, "methods_agree_on_the_sign": "yes"}}, "r²SCAN+rVV10_structure": {"cell_A": [[7.659, -0.023, 0.001], [-0.023, 7.659, 0.001], [0.001, 0.001, 7.611]], "fractional_positions": {"Sr": "0.9949 0.9936 0.0003; 0.9936 0.9949 0.5003; 0.9918 0.5096 0.0007; 0.5096 0.9918 0.5007", "Nd": "0.9835 0.5142 0.4989; 0.5142 0.9835 0.9989; 0.5052 0.5073 0.0010; 0.5073 0.5052 0.5010", "Ti": "0.2502 0.2470 0.2501; 0.2470 0.2502 0.7501; 0.2471 0.7511 0.7518; 0.7511 0.2471 0.2518", "Al": "0.2494 0.7492 0.2498; 0.7492 0.2494 0.7498; 0.7508 0.7499 0.2498; 0.7499 0.7508 0.7498", "O": "0.2961 0.2173 0.0000; 0.0001 0.2559 0.2192; 0.2498 0.9993 0.2791; 0.2173 0.2961 0.5000; 0.9993 0.2498 0.7791; 0.2559 0.0001 0.7192; 0.2456 0.7836 0.0017; 0.0004 0.7395 0.2665; 0.2625 0.5015 0.2133; 0.2637 0.7080 0.4976; 0.9973 0.7458 0.7343; 0.2554 0.5007 0.7888; 0.7080 0.2637 0.9976; 0.5007 0.2554 0.2888; 0.7458 0.9973 0.2343; 0.7836 0.2456 0.5017; 0.5015 0.2625 0.7133; 0.7395 0.0004 0.7665; 0.7516 0.7362 0.9997; 0.4997 0.7499 0.2315; 0.7426 0.5028 0.2660; 0.7362 0.7516 0.4997; 0.5028 0.7426 0.7660; 0.7499 0.4997 0.7315"}}, "run_times": ["a search with the learned potential PET-MAD, 3 runs (20 to 40 atoms): 71 to 202 s each on 16 vCPUs (AMD EPYC, Intel Xeon).", "PBEsol relaxation in VASP, 4 runs (40 atoms): 298 to 668 s each on 32 vCPUs (AMD EPYC).", "PBEsol forces on displaced atoms in VASP, 7 runs (40 atoms): 1,223 to 1,584 s each on 32 vCPUs (AMD EPYC).", "r²SCAN+rVV10 relaxation in VASP (40 atoms): 1,151 s on 32 vCPUs (AMD EPYC).", "PBEsol permittivity and Born charges by perturbation theory in VASP, 2 runs (40 atoms): 1,054 to 1,675 s each on 32 vCPUs (AMD EPYC).", "r²SCAN+rVV10 forces on displaced atoms in VASP, 5 runs (40 atoms): 689 to 1,108 s each on 32 vCPUs (AMD EPYC).", "r²SCAN+rVV10 relaxation under constant forces in VASP, 2 runs (40 atoms): 841 to 1,155 s each on 32 vCPUs (AMD EPYC).", "r²SCAN+rVV10 levels on a fine mesh in VASP (40 atoms): 535 s on 32 vCPUs (AMD EPYC).", "PBEsol relaxation under constant forces in VASP, 2 runs (40 atoms): 221 to 223 s each on 32 vCPUs (AMD EPYC).", "PBEsol levels on a fine mesh in VASP, 2 runs (40 atoms): 395 to 409 s each on 32 vCPUs (AMD EPYC).", "LDA relaxation in VASP (40 atoms): 356 s on 32 vCPUs (AMD EPYC).", "LDA forces on displaced atoms in VASP, 2 runs (40 atoms): 441 to 1,405 s each on 32 vCPUs (AMD EPYC).", "LDA permittivity and Born charges by perturbation theory in VASP (40 atoms): 1,418 s on 32 vCPUs (AMD EPYC).", "LDA relaxation under constant forces in VASP, 2 runs (40 atoms): 226 to 278 s each on 32 vCPUs (AMD EPYC).", "LDA levels on a fine mesh in VASP (40 atoms): 463 s on 32 vCPUs (AMD EPYC).", "HSE06 single point in VASP, 3 runs (20 to 40 atoms): 289 to 735 s each on 32 vCPUs (AMD EPYC, Intel Xeon).", "dielectric-dependent hybrid single point in VASP (40 atoms): 855 s on 32 vCPUs (AMD EPYC).", "PBEsol relaxation in VASP, 4 runs (20 atoms): 75 to 316 s each on 16 vCPUs (AMD EPYC).", "PBEsol forces on displaced atoms in VASP, 4 runs (20 atoms): 328 to 1,289 s each on 16 vCPUs (AMD EPYC).", "r²SCAN+rVV10 relaxation in VASP, 5 runs (20 atoms): 293 to 1,280 s each on 16 vCPUs (AMD EPYC).", "PBEsol permittivity and Born charges by perturbation theory in VASP, 2 runs (20 atoms): 369 to 1,308 s each on 16 vCPUs (AMD EPYC).", "r²SCAN+rVV10 forces on displaced atoms in VASP, 9 runs (20 atoms): 351 to 840 s each on 16 vCPUs (AMD EPYC).", "LDA relaxation in VASP, 3 runs (20 atoms): 202 to 856 s each on 16 vCPUs (AMD EPYC).", "LDA forces on displaced atoms in VASP, 5 runs (20 atoms): 135 to 369 s each on 16 vCPUs (AMD EPYC, Intel Xeon).", "PBEsol levels on a fine mesh in VASP, 2 runs (20 atoms): 79 to 176 s each on 16 vCPUs (AMD EPYC)."]}